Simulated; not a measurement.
{"formula": "LiGaAs2O7", "space_group": "C2", "property": "Seebeck coefficient against doping and temperature", "of": {"carriers": "holes"}, "method": {"name": "Boltzmann equation at a constant relaxation time, on r²SCAN's bands with spin–orbit coupling", "program": "The DFT code and BoltzTraP2 26.3.1", "known_error": "In our only tests with gaps over 1 eV in r²SCAN, on three oxides and TiCoSb, whose gaps reach 2.2 eV, it fell short of all 14 measured coefficients, typically by a third."}, "notes": ["BoltzTraP2 interpolated the bands from 235 k-points that symmetry leaves distinct, and misses further points near the edges by about 1 meV.", "Each mass is that of one parabolic band with as many holes and the same conductivity or Seebeck coefficient.", "The values without an axis are for grains of all orientations side by side. In so low a symmetry the axes are the conductivity's principal ones, which are found anew at each doping and temperature.", "While one sign of carrier conducts, the coefficient depends on how the relaxation time changes with energy, and not on its length. The second set of values has scattering in proportion to the density of states, which in doped crystals missed measurements by more, nearly always falling short, and sometimes had the wrong sign.", "Doping only moves the Fermi level in the static crystal's bands, which is crude at 10²¹ per cm³. Phonon drag and polarons are left out, and whether the crystal can be so doped or so heated isn't calculated.", "The remaining notes are on the crystal's structure and ground state.", "The gap in r²SCAN is typically 20 to 30% too narrow, by our tests."], "caution": "Some of these results are doubtful; see the notes after them.", "structure": {"cell": {"a": 6.654, "b": 8.191, "c": 4.703, "beta": 104.17}, "sites": [["Li", "2a", 0, 0, 0], ["Ga", "2a", 0, 0.3752, 0], ["As", "4c", 0.2151, 0.7152, 0.4065], ["O", "2b", 0, 0.8014, 0.5], ["O", "4c", 0.1067, 0.1946, 0.2736], ["O", "4c", 0.1631, 0.5308, 0.2633], ["O", "4c", 0.25, 0.3578, 0.8336]], "relaxed_in": "r²SCAN", "starting_structure": "a calculated one from the Materials Project"}, "values": {"net_doping_per_cm3": [1e+18, 1e+19, 1e+20, 1e+21], "seebeck_coefficient_microvolt_per_K": {"300 K": [705, 507, 311, 139], "600 K": [793, 595, 397, 204], "900 K": [836, 638, 440, 244]}, "seebeck_coefficient_with_scattering_by_density_of_states_microvolt_per_K": {"300 K": [644, 446, 250, 73], "600 K": [729, 530, 333, 140], "900 K": [781, 582, 384, 188]}, "seebeck_coefficient_by_axis_microvolt_per_K": {"best conducting": {"300 K": [699, 501, 306, 131], "600 K": [784, 586, 388, 195], "900 K": [825, 627, 428, 231]}, "second": {"300 K": [705, 506, 311, 139], "600 K": [792, 594, 396, 203], "900 K": [835, 637, 439, 242]}, "third": {"300 K": [733, 535, 340, 174], "600 K": [829, 631, 433, 239], "900 K": [873, 675, 477, 280]}}, "conductivity_over_relaxation_time_1e18_per_ohm_m_s": {"300 K": [0.0072, 0.072, 0.72, 6.6], "600 K": [0.0051, 0.051, 0.5, 4.6], "900 K": [0.0035, 0.035, 0.35, 3.3]}, "conductivity_over_relaxation_time_by_axis_1e18_per_ohm_m_s": {"best conducting": {"300 K": [0.012, 0.12, 1.2, 11], "600 K": [0.0081, 0.08, 0.8, 7.1], "900 K": [0.0053, 0.053, 0.53, 4.9]}, "second": {"300 K": [0.0071, 0.071, 0.7, 6.5], "600 K": [0.0049, 0.049, 0.49, 4.5], "900 K": [0.0034, 0.034, 0.34, 3.2]}, "third": {"300 K": [0.0024, 0.024, 0.24, 2.5], "600 K": [0.0022, 0.022, 0.22, 2.1], "900 K": [0.0018, 0.018, 0.18, 1.7]}}, "fermi_level_below_the_valence_band_top_eV": {"300 K": [-0.15, -0.09, -0.03, 0.05], "600 K": [-0.36, -0.25, -0.13, 0.0], "900 K": [-0.61, -0.43, -0.25, -0.06]}, "conductivity_mass_in_electron_masses": {"300 K": [3.9, 3.9, 3.9, 4.3], "600 K": [5.6, 5.6, 5.6, 6.2], "900 K": [8.0, 8.0, 8.1, 8.7]}, "seebeck_mass_in_electron_masses": {"300 K": [5.1, 5.1, 5.2, 5.5], "600 K": [5.1, 5.1, 5.1, 5.0], "900 K": [4.7, 4.8, 4.7, 4.6]}, "highest_power_factor_over_relaxation_time_1e10_W_per_m_K2_s": {"300 K": 13, "600 K": 19, "900 K": 19}, "doping_at_that_power_factor_per_cm3": {"300 K": 1e+21, "600 K": 1e+21, "900 K": 1e+21}, "seebeck_coefficient_at_that_power_factor_microvolt_per_K": {"300 K": 139, "600 K": 204, "900 K": 244}, "gap_of_these_bands_eV": 3.77}, "ground_state": {"method": "r²SCAN", "program": "dft", "energy_above_hull_meV_per_atom": 0, "magnetic_order": "none"}, "notes_on_the_results": {"notes": ["The bands have a gap of 3.77 eV, against a gap of 3.77 eV without spin–orbit coupling.", "Within 0.3 eV of their top, the valence bands have maxima at the zone-boundary point k = (0, 0, 0.5) (one valley) and at the zone-boundary point k = (0.5, 0.5, 0) (2 valleys, 0.25 eV lower). Here k is in the reciprocal axes of the conventional cell. Valleys with a barrier of under 15 meV between them count as one.", "The highest power factor is sought among the dopings of 10¹⁷ to 10²¹ per cm³ that give the coefficient the carriers' own sign, and leave the Fermi level within 0.5 eV of the gap. At 300, 600 and 900 K it is still rising at one of those limits."]}, "run_times": {"this_property": ["r²SCAN+SOC single point with band energies, 3 runs (11 atoms, 80 k-points): from 7 s (bands at 46 k-points) to 52 s (bands at 132 k-points) on 16 vCPUs, summing to 78 s.", "BoltzTraP2, band interpolation and Boltzmann transport (11 atoms, 16 bands, 235 irreducible k-points): 9 s on 4 vCPUs (AMD EPYC).", "BoltzTraP2, band interpolation and search for valleys (11 atoms, 16 bands, 235 irreducible k-points): 4 s on 4 vCPUs (AMD EPYC).", "Together these used 22 vCPU-minutes."]}}